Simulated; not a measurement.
{"material": "Sr(111) on LaB₆(111) (calcium hexaboride structure)", "family": "metal films on borides", "design": {"metal": "Sr(111)", "substrate": "LaB6(111)"}, "interface": "Sr(111) on LaB₆(111) (calcium hexaboride structure)", "metal_structure": "fcc", "model": "A clean film on a clean face, at 0 K. It is strained to a common cell with at least six of its atoms to a layer, and never to a smaller one or a multiple of that, even where the two lattices match, so it usually meets the face at many different sites. The work of adhesion is the work to part them, or twice the metal's surface energy if that is less. The contact angle follows from it by the Young–Dupré equation.", "method": "r²SCAN+rVV10 with PAW at 450 eV, in the DFT code. The learned potential PET-MAD searched for the face's reconstruction and the film's placing, and DFT relaxed the lowest that it found, with the ceramic's lower half held and the film's outer layers rigid. There is no dipole correction. Each material's crystal and surface energy, and an insulator's band edges, were calculated once beforehand, and aren't among this design's timed runs.", "check_against_measurements": {"summary": "The work of adhesion was compared with published wetting, mostly read at second hand (Samsonov 1973, Passerone 2006 and 2007, and others). Nearly all is of liquid drops, whose works were divided by 0.78, the median ratio of the liquids' measured tensions to the calculated surface energies. On 18 pairs, changes were 1.21 J/m² off, against 1.36 for predicting none. All 18 were calculated to wet fully, though 13 were measured at over 90°, perhaps on oxidised faces. Each value is then twice the metal's surface energy, whatever the substrate. With one disputed pair, Cu on TiB₂, the method is no better than predicting no change. The height is unchecked. Those pairs are all on TiB₂, ZrB₂ and HfB₂, so the other borides are unchecked, as are films of Sb, Bi and compounds.", "properties": {"work of adhesion": {"bar": "missed, with an error in a change of 1.21 J/m² where at most 0.45 was allowed, and 55% of signs right where 80% were needed", "least_change_taken_as_resolved": "1.3 J/m²"}}}, "known_limit": "The work to part is the strained film's, while the metal's surface energy is the unstrained one. The contact angle, the cap on the work of adhesion and any interface energy therefore mix the two, and may be biased where the strain changes the film's area by over 5%, as it does in this cell. The size of that bias wasn't calculated.", "caution": "Some of these results are doubtful; see the notes after them.", "work_of_adhesion_J_per_m2": 0.86, "work_to_part_J_per_m2": 1.27, "work_to_part_before_sides_relax_J_per_m2": 1.73, "work_to_part_by_PET_MAD_J_per_m2": 1.2, "given_back_as_sides_relax_J_per_m2": {"film": 0.38, "ceramic": 0.08}, "contact_angle_degrees": 0, "metal_surface_energy_J_per_m2": 0.43, "ceramic_surface_energy_mean_of_both_faces_J_per_m2": 1.83, "first_layer_above_highest_ceramic_atom_angstrom": 2.29, "first_layer_to_nearest_ceramic_atom": {"Sr–B": {"least_angstrom": 2.75, "mean_angstrom": 2.82, "film_atoms": 7, "film_atoms_near_the_least": 7, "near_means_within_angstrom": 0.35}, "Sr–La": {"least_angstrom": 3.93, "mean_angstrom": 4.23, "film_atoms": 7, "film_atoms_near_the_least": 3, "near_means_within_angstrom": 0.35}}, "in_the_top_angstrom_of_a_cell_of_the_bare_face": "6 B and 1 La", "area_angstrom2": 119.1, "film_principal_strains": [0.0336, 0.0336], "angle_as_laid_between_film_shortest_in_plane_bond_and_face_shortest_repeat_degrees": 19.1, "k_mesh": [3, 3, 1], "crystals": ["LaB₆ is indexed in Pm-3m, with a = 4.147 Å, as DFT relaxed it. It started from the Crystallography Open Database's entry 2104747, which PET-MAD relaxed first."], "structure_relaxed_by_PET_MAD": {"cell_angstrom": [[5.864, 10.158, 0.0], [-11.729, 0.0, 0.0], [0.0, 0.0, 31.916]], "elements": ["B", "B", "B", "B", "B", "B", "B", "B", "B", "B", "B", "B", "La", "La", "La", "La", "B", "B", "B", "B", "B", "B", "B", "B", "B", "B", "B", "B", "B", "B", "B", "B", "B", "B", "B", "B", "B", "B", "B", "B", "La", "La", "La", "La", "B", "B", "B", "B", "B", "B", "B", "B", "B", "B", "B", "B", "B", "B", "B", "B", "B", "B", "B", "B", "B", "B", "B", "B", "La", "La", "La", "La", "B", "B", "B", "B", "B", "B", "B", "B", "B", "B", "B", "B", "B", "B", "B", "B", "B", "B", "B", "B", "B", "B", "B", "B", "La", "La", "La", "La", "B", "B", "B", "B", "B", "B", "B", "B", "B", "B", "B", "B", "Sr", "Sr", "Sr", "Sr", "Sr", "Sr", "Sr", "Sr", "Sr", "Sr", "Sr", "Sr", "Sr", "Sr", "Sr", "Sr", "Sr", "Sr", "Sr", "Sr", "Sr", "Sr", "Sr", "Sr", "Sr", "Sr", "Sr", "Sr"], "positions_angstrom": [[-2.124, 4.613, 5.5], [0.809, 9.692, 5.5], [-7.988, 4.613, 5.5], [-5.056, 9.692, 5.5], [0.0, 0.933, 5.501], [2.933, 6.012, 5.501], [-5.864, 0.933, 5.501], [-2.932, 6.012, 5.501], [2.125, 4.612, 5.502], [5.057, 9.691, 5.502], [-3.74, 4.612, 5.502], [-0.808, 9.691, 5.502], [-2.932, 1.693, 5.956], [-0.0, 6.772, 5.956], [-8.797, 1.693, 5.956], [-5.865, 6.772, 5.956], [-0.872, 3.889, 6.272], [2.061, 8.968, 6.272], [-6.736, 3.889, 6.272], [-3.804, 8.968, 6.272], [-0.0, 2.379, 6.272], [2.932, 7.458, 6.272], [-5.865, 2.379, 6.272], [-2.932, 7.458, 6.272], [0.872, 3.889, 6.273], [3.804, 8.968, 6.273], [-4.992, 3.889, 6.273], [-2.06, 8.968, 6.273], [0.881, 2.876, 7.732], [3.814, 7.955, 7.732], [-4.983, 2.876, 7.732], [-2.051, 7.955, 7.732], [-0.0, 4.404, 7.731], [2.932, 9.483, 7.731], [-5.865, 4.404, 7.731], [-2.933, 9.483, 7.731], [-0.882, 2.877, 7.731], [2.05, 7.955, 7.731], [-6.747, 2.877, 7.731], [-3.815, 7.955, 7.731], [0.002, 10.155, 8.316], [-2.93, 5.076, 8.316], [-5.863, 10.155, 8.316], [-8.795, 5.076, 8.316], [-3.812, 2.201, 8.723], [-0.88, 7.28, 8.723], [-9.677, 2.201, 8.723], [-6.744, 7.28, 8.723], [-2.932, 0.677, 8.723], [-0.0, 5.756, 8.723], [-8.797, 0.677, 8.723], [-5.864, 5.756, 8.723], [-2.052, 2.201, 8.723], [0.88, 7.28, 8.723], [-7.917, 2.201, 8.723], [-4.984, 7.28, 8.723], [-2.053, 1.184, 10.169], [0.876, 6.266, 10.173], [-7.921, 1.186, 10.176], [-4.988, 6.265, 10.179], [-2.932, 2.708, 10.171], [-0.003, 7.783, 10.178], [-8.8, 2.707, 10.171], [-5.864, 7.784, 10.178], [-3.81, 1.183, 10.168], [-0.876, 6.264, 10.18], [-9.672, 1.184, 10.176], [-6.742, 6.264, 10.172], [-0.002, 3.381, 10.724], [2.933, 8.46, 10.725], [-5.856, 3.375, 10.707], [-2.931, 8.457, 10.775], [-0.872, 0.502, 11.152], [2.059, 5.586, 11.14], [-6.74, 0.501, 11.156], [-3.805, 5.583, 11.164], [-2.931, 4.07, 11.156], [-0.003, 9.143, 11.16], [-8.803, 4.076, 11.136], [-5.864, 9.146, 11.163], [-4.992, 0.499, 11.148], [-2.058, 5.582, 11.17], [-10.854, 0.502, 11.16], [-7.931, 5.583, 11.136], [-2.063, 4.566, 12.635], [0.88, 9.651, 12.618], [-7.934, 4.577, 12.603], [-4.987, 9.65, 12.636], [-0.005, 1.012, 12.619], [2.932, 6.08, 12.613], [-5.86, 1.006, 12.612], [-2.936, 6.086, 12.648], [2.062, 4.578, 12.609], [4.987, 9.656, 12.623], [-3.808, 4.566, 12.62], [-0.879, 9.649, 12.631], [-2.929, 1.683, 12.922], [0.006, 6.764, 13.008], [-8.804, 1.705, 12.988], [-5.882, 6.763, 12.993], [-0.83, 3.871, 13.494], [2.092, 8.928, 13.484], [-6.68, 3.843, 13.338], [-3.77, 8.945, 13.509], [0.014, 2.426, 13.482], [2.938, 7.524, 13.377], [-5.881, 2.423, 13.464], [-2.934, 7.5, 13.506], [0.811, 3.853, 13.368], [3.77, 8.934, 13.487], [-5.048, 3.869, 13.464], [-2.096, 8.945, 13.503], [2.836, 14.944, 15.299], [2.864, 7.597, 16.113], [6.635, 14.049, 16.087], [0.177, 10.305, 15.248], [2.99, 18.572, 16.206], [-6.008, 10.277, 15.26], [-1.0, 14.09, 16.017], [4.51, 14.071, 19.533], [3.934, 9.698, 19.51], [8.8, 15.399, 19.594], [0.536, 12.408, 19.424], [-0.237, 8.117, 19.345], [-3.715, 11.185, 19.228], [1.111, 16.75, 19.304], [6.305, 15.909, 22.914], [5.468, 11.555, 22.914], [4.63, 7.202, 22.914], [2.116, 14.458, 22.914], [1.279, 10.104, 22.914], [-2.072, 13.006, 22.914], [-2.91, 8.653, 22.914], [2.954, 12.039, 26.416], [2.116, 7.686, 26.416], [7.143, 13.49, 26.416], [-1.235, 10.588, 26.416], [3.792, 16.392, 26.416], [-5.424, 9.137, 26.416], [-0.397, 14.941, 26.416]]}, "structure_relaxed_by_DFT": {"cell_angstrom": [[5.864, 10.158, 0.0], [-11.729, 0.0, 0.0], [0.0, 0.0, 31.916]], "elements": ["B", "B", "B", "B", "B", "B", "B", "B", "B", "B", "B", "B", "La", "La", "La", "La", "B", "B", "B", "B", "B", "B", "B", "B", "B", "B", "B", "B", "B", "B", "B", "B", "B", "B", "B", "B", "B", "B", "B", "B", "La", "La", "La", "La", "B", "B", "B", "B", "B", "B", "B", "B", "B", "B", "B", "B", "B", "B", "B", "B", "B", "B", "B", "B", "B", "B", "B", "B", "La", "La", "La", "La", "B", "B", "B", "B", "B", "B", "B", "B", "B", "B", "B", "B", "B", "B", "B", "B", "B", "B", "B", "B", "B", "B", "B", "B", "La", "La", "La", "La", "B", "B", "B", "B", "B", "B", "B", "B", "B", "B", "B", "B", "Sr", "Sr", "Sr", "Sr", "Sr", "Sr", "Sr", "Sr", "Sr", "Sr", "Sr", "Sr", "Sr", "Sr", "Sr", "Sr", "Sr", "Sr", "Sr", "Sr", "Sr", "Sr", "Sr", "Sr", "Sr", "Sr", "Sr", "Sr"], "positions_angstrom": [[-2.124, 4.613, 5.5], [0.809, 9.692, 5.5], [-7.988, 4.613, 5.5], [-5.056, 9.692, 5.5], [0.0, 0.933, 5.501], [2.933, 6.012, 5.501], [-5.864, 0.933, 5.501], [-2.932, 6.012, 5.501], [2.125, 4.612, 5.502], [5.057, 9.691, 5.502], [-3.74, 4.612, 5.502], [-0.808, 9.691, 5.502], [-2.932, 1.693, 5.956], [-0.0, 6.772, 5.956], [-8.797, 1.693, 5.956], [-5.865, 6.772, 5.956], [-0.872, 3.889, 6.272], [2.061, 8.968, 6.272], [-6.736, 3.889, 6.272], [-3.804, 8.968, 6.272], [-0.0, 2.379, 6.272], [2.932, 7.458, 6.272], [-5.865, 2.379, 6.272], [-2.932, 7.458, 6.272], [0.872, 3.889, 6.273], [3.804, 8.968, 6.273], [-4.992, 3.889, 6.273], [-2.06, 8.968, 6.273], [0.881, 2.876, 7.732], [3.814, 7.955, 7.732], [-4.983, 2.876, 7.732], [-2.051, 7.955, 7.732], [-0.0, 4.404, 7.731], [2.932, 9.483, 7.731], [-5.865, 4.404, 7.731], [-2.933, 9.483, 7.731], [-0.882, 2.877, 7.731], [2.05, 7.955, 7.731], [-6.747, 2.877, 7.731], [-3.815, 7.955, 7.731], [0.002, 10.155, 8.316], [-2.93, 5.076, 8.316], [-5.863, 10.155, 8.316], [-8.795, 5.076, 8.316], [-3.812, 2.201, 8.723], [-0.88, 7.28, 8.723], [-9.677, 2.201, 8.723], [-6.744, 7.28, 8.723], [-2.932, 0.677, 8.723], [0.0, 5.756, 8.723], [-8.797, 0.677, 8.723], [-5.864, 5.756, 8.723], [-2.052, 2.201, 8.723], [0.88, 7.28, 8.723], [-7.917, 2.201, 8.723], [-4.984, 7.28, 8.723], [-2.05, 1.181, 10.159], [0.883, 6.26, 10.166], [-7.915, 1.182, 10.164], [-4.983, 6.26, 10.164], [-2.933, 2.711, 10.159], [-0.001, 7.789, 10.165], [-8.798, 2.713, 10.165], [-5.865, 7.789, 10.165], [-3.816, 1.181, 10.159], [-0.883, 6.261, 10.165], [-9.68, 1.182, 10.164], [-6.749, 6.26, 10.166], [-0.018, 3.374, 10.624], [2.93, 8.474, 10.629], [-5.854, 3.372, 10.619], [-2.936, 8.461, 10.688], [-0.88, 0.504, 11.132], [2.048, 5.586, 11.15], [-6.746, 0.503, 11.14], [-3.813, 5.584, 11.14], [-2.934, 4.061, 11.132], [-0.003, 9.139, 11.14], [-8.798, 4.058, 11.149], [-5.864, 9.138, 11.14], [-4.986, 0.503, 11.132], [-2.055, 5.585, 11.142], [-10.85, 0.503, 11.138], [-7.916, 5.586, 11.15], [-2.056, 4.562, 12.593], [0.882, 9.649, 12.592], [-7.922, 4.569, 12.605], [-4.982, 9.646, 12.602], [-0.005, 1.015, 12.588], [2.931, 6.094, 12.604], [-5.862, 1.014, 12.59], [-2.937, 6.096, 12.604], [2.05, 4.569, 12.603], [4.979, 9.649, 12.591], [-3.814, 4.563, 12.59], [-0.885, 9.645, 12.603], [-2.929, 1.685, 12.854], [-0.019, 6.782, 12.939], [-8.803, 1.671, 12.931], [-5.853, 6.782, 12.935], [-0.839, 3.863, 13.479], [2.095, 8.944, 13.48], [-6.67, 3.843, 13.352], [-3.771, 8.949, 13.495], [-0.001, 2.421, 13.47], [2.934, 7.537, 13.364], [-5.865, 2.421, 13.468], [-2.939, 7.494, 13.492], [0.799, 3.845, 13.354], [3.766, 8.946, 13.48], [-5.035, 3.863, 13.466], [-2.094, 8.945, 13.493], [2.904, 14.909, 15.304], [2.903, 7.554, 16.14], [6.7, 14.073, 16.111], [0.237, 10.339, 15.298], [2.979, 18.578, 16.219], [-6.072, 10.294, 15.295], [-0.906, 14.098, 16.097], [4.455, 14.043, 19.434], [3.93, 9.75, 19.394], [8.79, 15.365, 19.578], [0.508, 12.33, 19.418], [-0.25, 8.024, 19.286], [-3.652, 11.187, 19.196], [1.018, 16.769, 19.225], [6.31, 15.903, 22.832], [5.472, 11.55, 22.832], [4.634, 7.197, 22.832], [2.121, 14.452, 22.832], [1.283, 10.099, 22.832], [-2.068, 13.001, 22.832], [-2.906, 8.648, 22.832], [2.959, 12.034, 26.334], [2.121, 7.68, 26.334], [7.148, 13.485, 26.334], [-1.23, 10.582, 26.334], [3.796, 16.387, 26.334], [-5.419, 9.131, 26.334], [-0.392, 14.936, 26.334]]}, "work_of_adhesion_is_capped": "The calculated work to part is larger than the metal's own work of cohesion, so the work of adhesion is the latter. The work to part is the interface's, and a margin of under about 0.1 J/m² doesn't settle which would break first.", "notes_on_the_results": {"warnings": ["The first layer's atoms have moved sideways against one another by 1.5 Å in rms, so that layer has turned or rearranged under the rest of the film, and the results are for that structure. In PET-MAD this placing takes 1.20 J/m² to part, against a median of 1.15 for all 16."]}, "run_times": ["search of a film's placings with PET-MAD (140 atoms): 201 s on 16 vCPUs (AMD EPYC).", "r²SCAN+rVV10 relaxation of a slab, 6 runs (28 to 140 atoms): 52 to 1,607 s each on 16 vCPUs (Intel Xeon)."]}